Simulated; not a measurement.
{"formula": "CaFeSi2O6", "space_group": "C2/c", "property": "the elastic constants, and the bulk, shear and Young's moduli", "method": {"name": "small strains, starting from the crystal as relaxed in PBE", "program": "our DFT code", "run_in": "PBE", "as_run": ["Our DFT code strained the relaxed crystal, in PBE."], "by_quantity": ["bulk modulus: PBE, Hill's mean"], "in_general": "The cell is strained slightly along each independent direction, its atoms are relaxed, and the elastic constants are read from the stresses, in the ground state's own method and magnetic order. The moduli are Hill's means for a dense polycrystal at 0 K. They say how a perfect crystal gives at first, and nothing of when it yields or breaks. Our DFT code, VASP or ABINIT gives the forces and stresses, and our own scripts fit the constants to them. Outside our DFT code they also relax the atoms, and they correct VASP's stress for its cutoff."}, "notes": ["Our DFT code strained the relaxed crystal, in PBE."], "values": {"bulk_modulus_in_GPa": 107, "shear_modulus_in_GPa": 53, "Young's_modulus_in_GPa": 137}, "structure": {"cell": {"a": 10.036, "b": 8.988, "c": 5.251, "beta": 104.16}, "sites": [["Ca", "4e", 0, 0.1987, 0.25], ["Fe", "4e", 0, 0.5823, 0.25], ["Si", "8f", 0.2107, 0.0955, 0.7656], ["O", "8f", 0.1227, 0.4056, 0.1559], ["O", "8f", 0.1337, 0.2498, 0.6729], ["O", "8f", 0.1495, 0.0209, 0.0081]], "relaxed_in": "PBE", "starting_structure": "a measured one from the Crystallography Open Database"}, "notes_on_the_results": {"notes": ["Elastic constants in GPa (atoms relaxed under strains of about 1%, x along a and y in the plane of a and b): C₁₁ = 207, C₁₂ = 81.1, C₁₃ = 60.2, C₂₂ = 159, C₂₃ = 61.8, C₃₃ = 226, C₄₄ = 48.8, C₅₅ = 42.4, C₆₆ = 54.5, C₁₅ = 19.7, C₂₅ = 12.2, C₃₅ = 22.5, C₄₆ = −5.6.", "A polycrystal, by Hill's mean: bulk modulus 107 GPa, shear modulus 53.1 GPa, Young's modulus 137 GPa, Poisson's ratio 0.29."]}, "run_times": {"this_calculation": ["Our DFT code, PBE relaxation in a fixed cell for the elastic constants, 9 runs (40 atoms, 225 k-points, spin-polarised): from 3.4 min to 17 min (both of those: 8 steps) on 16 vCPUs, summing to 67 min.", "Our DFT code, PBE single point for the elastic constants (40 atoms, 225 k-points, spin-polarised): 1.7 min on 16 vCPUs (Intel Xeon).", "Together these used 18 vCPU-hours."]}}